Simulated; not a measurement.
{"formula": "Ba2CoNi4Ge4", "space_group": "C2/m", "property": "plasma frequency and Fermi velocity", "method": {"name": "r²SCAN", "program": "The DFT code and BoltzTraP2 26.3.1", "known_error": "In our tests on 28 metals, its plasma frequencies missed the measured ones by 13% in the median and were mostly too high, most of all in the magnets Fe and FeSn, at 1.7 and 2.6 times the measured."}, "notes": ["BoltzTraP2 interpolated the bands from 5482 irreducible k-points. The sums over the Fermi surface are at 300 K, without spin–orbit coupling. The plasma frequency is Drude's, unscreened. All electrons are taken to have one mean free path λ, which isn't calculated. Correlations that make electrons heavier are left out.", "These are the figures of the magnetic order that is given, and can change much with that order.", "The remaining notes are on the crystal's structure and ground state.", "r²SCAN puts the magnetic metals Cr, Fe and Co too low in energy beside many of their compounds, so one that has been made can seem unstable, most of all where that element is among its competing phases.", "A non-collinear magnetic order, of which none was calculated, may be lower.", "r²SCAN can give a metal moments that are too large, or that the real one lacks, and can choose the wrong order."], "caution": "The crystal's structure or ground state is in some doubt; see the notes after the results.", "values": {"plasma_frequency_eV": 1.97, "rms_fermi_velocity_1e5_m_per_s": 2.25, "resistivity_times_mean_free_path_1e-16_ohm_m2": 31.4, "lowest_plasma_frequency_eV": 1.52, "highest_plasma_frequency_eV": 2.2, "resistivity_times_mean_free_path_along_best_axis_1e-16_ohm_m2": 26.7, "resistivity_times_mean_free_path_along_worst_axis_1e-16_ohm_m2": 47.5}, "structure": {"cell": {"a": 12.538, "b": 4.071, "c": 9.457, "beta": 118.28}, "sites": [["Ba", "4i", 0.3262, 0, 0.3572], ["Co", "2a", 0, 0, 0], ["Ni", "4i", 0.163, 0, 0.9255], ["Ni", "4i", 0.4644, 0, 0.8084], ["Ge", "4i", 0.033, 0, 0.3001], ["Ge", "4i", 0.3546, 0, 0.9499]], "relaxed_in": "r²SCAN", "starting_structure": "a calculated one, made by putting other elements into a structure from the Materials Project or the Crystallography Open Database and relaxing it with the learned potential PET-OMat"}, "ground_state": {"method": "r²SCAN", "program": "dft", "energy_above_hull_meV_per_atom": 43, "magnetic_order": "antiferromagnetic", "kind_of_order_is_decided_in_this_method": false}, "notes_on_the_results": {"notes": ["The plasma frequency is 2.20 eV along b, 2.12 at 14° from a and 1.52 at 14° from the normal to the ab plane, with a root mean square of 1.97. On their own k-mesh, these sums have 0.57 states per eV and atom at the Fermi level.", "The resistivity times λ is 26.7 × 10⁻¹⁶ Ω m² at 13° from a, 27.0 along b and 47.5 at 13° from the normal to the ab plane, with a harmonic mean of 31.4.", "The remaining notes are on the crystal's structure and ground state.", "The magnetic order is undecided, since the lowest states are too close to rank with confidence.", "In its magnetic order, a distortion shifts atoms by up to 0.01 Å, which is averaged out in the structure that is given."]}, "run_times": {"this_property": ["r²SCAN single point with band energies, 31 runs (22 atoms, 240 k-points, spin-polarised): from 2.8 min (bands at 106 k-points) to 5.4 min (bands at 320 k-points) on 16 vCPUs (AMD EPYC), summing to 2.3 h.", "BoltzTraP2, band interpolation and Boltzmann transport, 4 runs (22 atoms, 18 bands): from 4 s (106 irreducible k-points) to 16 s (1,951 irreducible k-points) on 4 vCPUs (Intel Xeon), summing to 30 s.", "BoltzTraP2, band interpolation and Boltzmann transport (22 atoms, 18 bands, 5,482 irreducible k-points): 64 s on 32 vCPUs (Intel Xeon).", "Together these used 38 vCPU-hours."]}}